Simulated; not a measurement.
{"formula": "HfZr12Al3", "space_group": "P4/mmm", "property": "optical response and colour of a metal", "method": {"name": "r²SCAN", "program": "dft", "known_error": "In our tests on 21 metals, its reflectance near 633 nm missed the measured one by 4 percentage points in the median, but by 19 to 28 in copper, TiN and AuAl₂, and in an earlier test by 38 in VN."}, "notes": ["The spectrum is that of independent particles, without local fields or spin–orbit coupling. The free electrons' damping isn't calculated, but taken as 0.1 eV. The transitions between bands are smeared by 0.1 eV, and their lifetimes, which would smooth peaks and dips, are left out.", "A reflectance is a flat surface's at normal incidence, and the colour is that of its mirror reflection in daylight. They and ε are means over polarisations. The film is free-standing and has that mean ε, and the sunlight is AM1.5G. The sphere is far smaller than the wavelength, and a value for a range is a mean over photon energy.", "The lowest plasmon is taken as the first energy at which ε₁ rises through zero with an ε₂ under 2, or under 5 if that zero is sharp. The strongest peak of energy loss can lie far higher. Over 8 eV ε₁ often grazes zero, so the plasmon can be many eV wide, and another zero could have counted. Its energy hasn't been tested against measurement."], "values": {"unscreened_plasma_energy_of_free_electrons_eV": 2.79, "least_unscreened_plasma_energy_over_polarisations_eV": 2.33, "polarisation_of_plasmon_and_onset": "across c", "lowest_plasmon_eV": 16.26, "interband_onset_eV": null, "reflectance_percent": {"450 nm": 55, "550 nm": 58, "633 nm": 58, "650 nm": 59}, "permittivity_at_633_nm": {"ε1": -3.2, "ε2": 22}, "interband_ε2": {"0.5 eV": 97, "0.75 eV": 70, "1 eV": 51, "1.25 eV": 42, "1.5 eV": 30, "2 eV": 22, "3 eV": 15, "5 eV": 7.1}, "plasmonic_quality_−ε1/ε2_at_633_nm": 0.14, "colour_CIELAB": {"L*": 81, "a*": -1, "b*": 2, "C*": 2}, "sunlight_absorbed_by_an_opaque_piece_percent": 37, "daylight_through_a_10_nm_film_percent": 20, "width_of_hyperbolic_range_eV": 0.0, "absorption_of_a_small_sphere_in_water_um2_per_um3": {"400 to 700 nm": 14, "700 to 1350 nm": 4.2}, "mean_interband_ε2_from_800_to_2500_nm": 56}, "structure": {"cell": {"a": 4.411, "c": 17.739}, "sites": [["Hf", "1a", 0, 0, 0], ["Zr", "1c", 0.5, 0.5, 0], ["Zr", "1d", 0.5, 0.5, 0.5], ["Zr", "2h", 0.5, 0.5, 0.256], ["Zr", "4i", 0, 0.5, 0.1302], ["Zr", "4i", 0, 0.5, 0.3776], ["Al", "1b", 0, 0, 0.5], ["Al", "2g", 0, 0, 0.2541]], "relaxed_in": "r²SCAN", "starting_structure": "a calculated one from the Alexandria database"}, "ground_state": {"method": "r²SCAN", "program": "dft", "energy_above_hull_meV_per_atom": 34, "magnetic_order": "none"}, "notes_on_the_results": {"notes": ["The free electrons' plasma energy is 2.79 eV (3.0 across c and 2.3 along c). The plasmon is given for light polarised across c, where the crystal conducts best. That polarisation's ε₁ first rises through zero at 0.40 eV, but with an ε₂ of 106 that is too damped to count as a plasmon. The lowest zero that is sharp, or has little loss, is the plasmon at 16.26 eV.", "Up to 8 eV, the mean ε₂ of the transitions between bands has a local peak of 6.6 at 6.9 eV. For light polarised across c, the ε₂ of the transitions between bands is already over 1 at 0.3 eV, the lowest energy that is looked at, so no onset is given. A clear window, in which it stays under 1 just above the plasmon, is looked for only where the plasmon lies under 5 eV.", "The absorption of a small sphere of it in water has no strong, clear peak between 0.5 and 5 eV, but rises to 75 μm² per μm³ by 5 eV. The sphere's plasmon needs ε₁ near −3.5 and a small ε₂.", "From 0.41 eV to 0.55 eV, ε₁ is negative for one polarisation and positive for another. But to count as hyperbolic it has to be larger in size than ε₂ in both, and no such range is 0.05 eV wide. Within that stretch it comes nearest at 0.48 eV, where ε is 6.8 + 105i across c and −18 + 105i along c."]}, "run_times": {"this_property": ["r²SCAN single point with independent-particle optics (16 atoms, 196 k-points, 98-point k-mesh for the optics, 254 bands, k·p interpolation between the k-points): 4.4 min on 4 vCPUs (Intel Xeon)."]}}